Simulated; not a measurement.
{"formula": "Ca2Au3Zn", "space_group": "Pmm2", "property": "relaxed structure and formation energy", "method": {"name": "r²SCAN", "program": "dft", "known_error": "On alloys and other crystals with few anions or none in our tests, it missed measured formation enthalpies by 0.05 eV per atom and volumes by 1.5% on average. Its competing phases and elements may have used any of our builds. Put on one zero, their energies agreed within 0.13 meV per atom in nine of ten, but about one magnetic run in fifty ended in another state."}, "notes": ["A learned potential took the relaxation's first steps, and DFT finished it. No distortion of lower symmetry was looked for, except any that an order of spins or orbitals brings, so the crystal may be unstable against one.", "The values with spin–orbit coupling rest on a further run, with no atom moved. All the others leave it out.", "The hull is built from a list of measured and predicted phases of these elements, in the same method. Most of those were relaxed by a learned potential and then loosely by DFT, which in a few left the potential's cell as it was.", "In our tests the cohesive energies of 22 transition metals missed by 0.4 eV per atom on average, and a compound carries its elements' errors in proportion.", "The states at the Fermi level are averaged over about 0.1 eV.", "A label such as Ca1 counts that element's sites, in the structure's order.", "The formation energy is relative to fcc Ca, fcc Au and hcp Zn."], "structure": {"cell": {"a": 3.685, "b": 4.536, "c": 8.017}, "sites": [["Ca", "1a", 0, 0, 0], ["Ca", "1b", 0, 0.5, 0.4774], ["Au", "1c", 0.5, 0, 0.3307], ["Au", "1c", 0.5, 0, 0.674], ["Au", "1d", 0.5, 0.5, 0.1326], ["Zn", "1d", 0.5, 0.5, 0.8152]], "relaxed_in": "r²SCAN", "before_relaxation": {"source": "a calculated one from the Alexandria database", "space_group": "Pmm2", "cell": {"a": 3.68, "b": 4.659, "c": 8.027}, "sites": [["Ca", "1a", 0, 0, 0], ["Ca", "1b", 0, 0.5, 0.4746], ["Au", "1c", 0.5, 0, 0.3291], ["Au", "1c", 0.5, 0, 0.6755], ["Au", "1d", 0.5, 0.5, 0.1334], ["Zn", "1d", 0.5, 0.5, 0.812]]}}, "values": {"formation_energy_eV_per_atom": -0.706, "energy_above_hull_meV_per_atom": 23, "cohesive_energy_eV_per_atom": 3.36, "band_gap_eV": 0.0, "states_at_fermi_level_per_eV_per_atom": 0.46, "unenhanced_sommerfeld_coefficient_mJ_per_K2_per_mol_of_atoms": 1.07, "density_g_per_cm3": 9.13, "volume_Å3_per_atom": 22.33, "magnetic_order": "none", "formation_energy_with_spin_orbit_eV_per_atom": -0.708, "band_gap_with_spin_orbit_eV": 0.0, "states_at_fermi_level_with_spin_orbit_per_eV_per_atom": 0.49, "dimensions_of_bonding": 3, "is_polar": true, "nearest_neighbours_Å": {"Au–Zn": 2.54, "Au–Au": 2.75, "Ca–Au": 3.11}, "neighbours": {"Ca1": "8 Au (4 at 3.11, 2 at 3.20 and 2 at 3.23 Å), 4 Zn at 3.28 Å and 2 Ca at 3.68 Å", "Ca2": "10 Au (4 at 3.15 and 6 at 3.32 Å), 2 Zn at 3.28 Å and 2 Ca at 3.68 Å", "Au1": "3 Au (1 at 2.75 and 2 at 2.77 Å) and 6 Ca (4 at 3.15 and 2 at 3.23 Å)", "Au2": "2 Zn at 2.54 Å, 1 Au at 2.75 Å and 6 Ca (2 at 3.20 and 4 at 3.32 Å)", "Au3": "1 Zn at 2.54 Å, 2 Au at 2.77 Å and 6 Ca (4 at 3.11 and 2 at 3.32 Å)", "Zn": "3 Au at 2.54 Å and 6 Ca at 3.28 Å"}, "shortest_distances_of_other_pairs_Å": {"Zn–Zn": 3.68}, "lowest_mixture_of_other_formulas": [{"formula": "Ca3Au5Zn", "space_group": "Cmcm", "share_of_atoms": 0.5, "formation_energy_eV_per_atom": -0.749, "structure_is_by_analogy": true}, {"formula": "Ca3Au4Zn2", "space_group": "C2/m", "share_of_atoms": 0.5, "formation_energy_eV_per_atom": -0.703, "structure_is_from": "OQMD"}], "energy_above_that_mixture_meV_per_atom": 20}, "notes_on_the_results": {"notes": ["The crystal lies 23 meV per atom above another structure of this formula, one from OQMD in space group Cm. That structure has a formation energy of −0.729 eV per atom and 21.7 Å³ per atom, and is listed with 6 atoms in its primitive cell. On its own mesh of k-points, that structure's gap is zero in r²SCAN.", "No lower state came from starting with parallel or opposed spins."]}, "run_times": {"relaxation_and_ground_state": ["The learned potential PET-MAD, first guess at the structure, which DFT may not use (6 atoms): 11 s on 4 vCPUs (AMD EPYC).", "r²SCAN single point, 11 runs: from 9 s (6 atoms, 252 k-points, light settings) to 28 s (12 atoms, 120 k-points, spin-polarised, light settings) on 4 vCPUs (AMD EPYC), summing to 3.0 min.", "r²SCAN single point, 2 runs (12 atoms, spin-polarised, light settings): 15 s (128 k-points) and 15 s (126 k-points) on 16 vCPUs (AMD EPYC).", "r²SCAN relaxation (6 atoms, 280 k-points, 5 steps): 19 s on 4 vCPUs (AMD EPYC).", "r²SCAN relaxation (6 atoms, 660 k-points, 5 steps): 12 s on 16 vCPUs (AMD EPYC).", "r²SCAN single point with band energies (6 atoms, 336 k-points, bands at 300 k-points): 15 s on 16 vCPUs (Intel Xeon).", "r²SCAN single point with density of states (6 atoms, 128 k-points, 1,024-point k-mesh for the density of states): 31 s on 4 vCPUs (Intel Xeon).", "r²SCAN+SOC single point with density of states (6 atoms, 128 k-points, 1,024-point k-mesh for the density of states): 23 s on 16 vCPUs (AMD EPYC).", "Together these used 38 vCPU-minutes."]}}